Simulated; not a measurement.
{"material": "amorphous Ga₉₅In₅ oxide", "nominal_atomic_percent": {"Ga": 38.0, "In": 2.0, "O": 60.0}, "how_its_cells_were_made": "The learned potential PET-MAD-S 1.6 cooled 6 melts of about 100 atoms (starting temperature 2800 to 3300 K) at 61 to 72 K/ps, with its pressure corrected to DFT's, to 45% of their starting temperature, and then to 300 K in a few ps. VASP, in r²SCAN+rVV10 without spin, then relaxed each glass's atoms and volume at 0 K. Springs kept the hot anions from pairing. So fast a quench leaves more disorder than a real glass has, and the composition may really crystallise or unmix.", "cell": "Number 1 of 6. One cell's values scatter about the glass's.", "atoms_in_the_cell": {"Ga": 38, "In": 2, "O": 60}, "structure": {"method": "A learned potential's quench, last relaxed in r²SCAN+rVV10 by our DFT code.", "cubic_cell_side_angstrom": 10.632, "positions_angstrom": {"Ga": [[2.2, 6.94, 4.43], [7.7, 7.39, 7.8], [1.24, 3.82, 1.22], [7.85, 4.95, 9.94], [5.08, 1.88, 5.96], [6.97, 4.98, 2.26], [8.92, 2.82, 0.71], [9.71, 0.68, 5.65], [10.6, 4.81, 3.77], [0.05, 3.79, 9.0], [2.74, 5.37, 9.45], [5.9, 9.95, 8.2], [6.53, 8.59, 0.71], [4.37, 3.03, 1.36], [1.91, 9.82, 2.51], [5.06, 10.55, 2.77], [9.9, 8.73, 6.7], [10.5, 8.5, 9.67], [0.16, 1.41, 3.07], [4.23, 6.1, 1.75], [2.44, 8.01, 7.45], [2.03, 0.79, 6.22], [9.27, 10.26, 1.17], [8.1, 2.13, 8.41], [5.11, 6.53, 4.9], [3.38, 1.64, 8.91], [9.12, 7.04, 1.62], [8.23, 6.2, 4.69], [1.5, 7.15, 1.44], [6.93, 9.56, 5.34], [2.96, 9.52, 9.88], [5.26, 7.02, 9.47], [4.12, 9.29, 5.35], [0.59, 5.88, 6.76], [5.48, 4.37, 7.7], [0.49, 0.65, 8.9], [2.5, 2.46, 3.68], [7.98, 3.38, 5.91]], "In": [[6.14, 1.18, 10.63], [7.33, 1.8, 3.25]], "O": [[8.79, 9.66, 5.5], [1.49, 7.99, 3.13], [4.55, 5.24, 9.13], [8.73, 1.87, 6.66], [5.29, 7.22, 0.76], [1.66, 3.92, 9.98], [0.78, 3.12, 3.84], [6.63, 10.52, 3.73], [9.43, 6.48, 3.32], [2.86, 3.57, 2.18], [9.88, 2.11, 9.18], [6.65, 6.0, 3.75], [10.55, 10.46, 7.29], [2.0, 6.12, 7.98], [5.63, 8.31, 4.73], [10.61, 10.25, 2.38], [10.61, 2.47, 1.37], [5.33, 1.76, 2.28], [10.22, 4.6, 7.48], [0.77, 7.73, 6.36], [6.93, 6.07, 8.83], [7.4, 3.09, 10.16], [8.62, 7.02, 6.22], [1.17, 5.54, 5.01], [8.03, 3.53, 2.26], [2.79, 6.1, 0.56], [0.74, 5.36, 2.09], [7.74, 6.0, 0.91], [9.35, 7.97, 8.38], [8.97, 4.49, 4.86], [5.51, 10.07, 1.06], [3.4, 7.47, 5.76], [8.22, 8.69, 1.43], [9.58, 4.48, 10.35], [7.06, 0.67, 8.83], [3.88, 8.05, 8.8], [4.63, 2.68, 7.58], [2.87, 9.81, 6.61], [4.43, 2.41, 10.31], [10.54, 7.4, 0.51], [3.39, 1.84, 5.15], [3.62, 9.81, 3.6], [3.79, 6.27, 3.51], [5.46, 0.05, 6.21], [5.59, 5.49, 6.28], [7.28, 3.7, 7.63], [5.3, 4.6, 1.58], [8.09, 1.07, 1.16], [2.07, 1.05, 2.56], [1.86, 1.81, 7.74], [9.18, 1.49, 4.01], [2.44, 8.88, 0.95], [6.5, 8.55, 9.51], [1.49, 8.78, 8.9], [6.7, 8.74, 7.07], [0.79, 0.64, 4.91], [2.08, 0.61, 9.93], [10.01, 10.19, 10.12], [4.42, 0.01, 9.09], [6.45, 2.71, 5.02]]}}, "density": {"method": "The volume that VASP's r²SCAN+rVV10 gave after the learned potential's quench.", "known_error": "It was 4% from the measured density (root mean square) in 45 oxide glasses and dense films.", "g_per_cm3": 5.3}, "thermal_conductivity": {"method": "Calculated by the harmonic theory of Allen and Feldman, in r²SCAN+rVV10 without spin, by our plane-wave PAW DFT code. That relaxed the cell's atoms again at its volume, to 0.003 eV/Å, and found its force constants by perturbation theory, at 500 eV and Γ. They were interpolated to 4×4×4 wavevectors, with the long-ranged forces of the Born charges. A mode's diffusivity sums its couplings to the others by the heat flux, and we gave that sum's delta function a Gaussian's standard deviation of 1.1 meV, which is four spacings of the lower half of the modes. The modes have Bose–Einstein statistics, and the structure is frozen at every temperature. Anharmonicity, the long free paths of sound waves, any electrons' heat and a film's interfaces are left out.", "known_error": "It usually reads low, and it failed its check on films. For about 55 bulk oxide glasses at room temperature, it gave a median 0.8 of the measured value, and 0.65 to 1.1 for eight in ten. About a quarter of those were measured as diffusivities, which we multiplied by our own heat capacities. For 19 oxide and nitride films the median was 0.8 too, but that range was 0.5 to 1.6, and it predicted the changes between one laboratory's films no better than assuming none. In–Zn and In–Ga–Zn oxides read 0.45 to 0.75, and no oxide of Hf or Zr could be checked. Other temperatures are nearly unchecked, and the cold values can be much lower still, as Si₃N₄'s was at 100 K.", "at_300_k_w_per_m_k": 0.864, "along_x_y_and_z_at_300_k_w_per_m_k": [0.898, 0.809, 0.886], "by_temperature_w_per_m_k": {"100 K": 0.48, "150 K": 0.638, "200 K": 0.741, "250 K": 0.813, "300 K": 0.864, "400 K": 0.928, "500 K": 0.964, "600 K": 0.985}}, "dielectric_response": {"method": "Perturbation theory in r²SCAN+rVV10 by our DFT code, on a shifted 2×2×2 mesh, with the ions' part from the harmonic modes at Γ. One soft mode can dominate that part in a cell.", "known_error": "These weren't themselves checked against measurements. In 356 oxide cells both constants were a median 2% above those of a method in VASP, whose static constant erred by about 25% against measured oxides. That one was 1.6 to 1.8 times too high for five of nine films with much La or Zr, and only 0.4 to 0.6 of the four highest measured constants, those of Nb₂O₅, SrTa₂O₆, LaLuO₃ and a bismuth borate.", "electronic_dielectric_constant": 3.6, "static_dielectric_constant": 11.2, "mean_born_charges_e": {"Ga": 2.96, "In": 3.23, "O": -1.98}}, "run_times": ["r²SCAN+rVV10 relaxation, perturbation theory with a field and Allen–Feldman sums in our DFT code (100 atoms): 604 s on 16 vCPUs (AMD EPYC)."]}